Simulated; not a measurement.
{"guest": "C", "face": "ZrSi₂(021)", "about": "C in place of Zr, from the face inwards. That bears on whether it gathers at the face of a growing film of ZrSi2, or is buried in it. The face was cut from the crystal with a = 3.70, b = 14.79, c = 3.67 Å, with Si outermost.", "method": "Plane-wave PAW DFT in VASP 6.6.1, with its usual datasets at 450 eV. rev-vdW-DF2 made the structures, from the proposals of the learned potential PET-MAD. RPBE, BEEF-vdW and r²SCAN+rVV10 are single points on those, with all lengths scaled to each one's own lattice. The face is an ideal one, in a small cell with no other defect, and energies are electronic unless they say otherwise. The slab is Zr16Si32, 12.2 Å thick with its lowest 16 atoms held, in a cell of 0.61 nm² by 25.7 Å. Its k-mesh is 3×3 for structures and 4×5 shifted for energies, which are extrapolated from a Gaussian smearing of 0.2 eV, and have a dipole correction. The slab's runs have no spin, and each state was tested for a magnet from one start in rev-vdW-DF2. Against rev-vdW-DF2's, lengths are +0.7% in RPBE, +0.0% in BEEF-vdW, -0.2% in r²SCAN+rVV10. The guest is counted from CH4 less 2 H2, in the gas, and the atom that it replaces from solid Zr, which needn't be in equilibrium with this compound.", "search": "One Zr atom was replaced in each of 3 of its planes. At each site, PET-MAD relaxed 32 starts up to 1.5 Å off the site, and DFT the lowest one or two that stayed within 2.4 Å of it and left the other atoms on theirs. Any structure in which whole planes of the film had slid was set aside, even if lower, since these values are for the unfaulted film. The guest may be lower between the atoms, on top of the face, or where a neighbour has filled the site, none of which is sought here, and nor is any barrier.", "known_errors": ["Our check against measurements, mostly quoted ones, had only lone atoms in pure metals, with no halogen and only two on a lattice site. It added the interstitials' zero-point energies. For the deepest H's energy against the enthalpy of solution in the bulk, in 14 cases (H), rev-vdW-DF2 was off by a mean 0.11 eV (24% of their mean size), and by 21% in the changes between them, which met our mark. The first figure is 42% in RPBE, 52% in BEEF-vdW and 23% in r²SCAN+rVV10. For the face's state against the deepest, beside the enthalpy of segregation, in 15 cases (C, S, Si and H), rev-vdW-DF2 was off by a mean 0.29 eV (23% of their mean size), and by 56% in the changes between them, which missed our mark. The first figure is 25% in RPBE, 25% in BEEF-vdW and 30% in r²SCAN+rVV10. Those on a lattice site were off by 0.70 eV (50%) and 0.75 eV (79%), against measurements that we had marked beforehand as weak.", "In random samples, the differences between a case's states and tops moved by a mean 0.01 eV (1% of their mean size) and at most 0.10 eV, in 174 cases, with two more k-points each way in rev-vdW-DF2. Lone atoms' formation energies then moved by a mean 0.01 eV (1% of their mean size) and at most 0.14 eV, in 171 cases. The Bader charges' grid wasn't tested.", "Our DFT code, a second code with its own datasets, differed on the energies between states and tops by a mean 0.02 eV (1% of their mean size) and at most 0.14 eV, in 122 cases, and in r²SCAN+rVV10 by a mean 0.02 eV (1% of their mean size) and at most 0.15 eV, in 122 cases. It didn't repeat the formation energies.", "On lattice sites, a larger slab moved those differences in rev-vdW-DF2 by a mean 0.11 eV (13% of their mean size) and at most 0.53 eV, in 18 cases, and the formation energies by a mean 0.09 eV (5% of their mean size) and at most 0.59 eV, in 20 cases.", "Between the atoms, a larger slab moved those differences in rev-vdW-DF2 by a mean 0.08 eV (4% of their mean size) and at most 0.37 eV, in 9 cases, and the formation energies by a mean 0.05 eV (4% of their mean size) and at most 0.20 eV, in 9 cases.", "With three times the starts, on the same potential, 1 of 119 states and 1 of 15 tops were new or over 0.05 eV lower."], "sites": [{"site_under_the_outermost_atoms_Å": 1.1, "the_guest_lies": "beside or over the vacancy, rather than in it", "formation_energy_eV": {"rev-vdW-DF2": 5.66, "RPBE": 5.89, "BEEF-vdW": 5.7, "r²SCAN+rVV10": 6.23, "range": "0.57 eV, 10% of their mean size", "signs": "agree"}, "energy_over_that_at_4.6_Å_eV": {"rev-vdW-DF2": -0.73, "RPBE": -0.75, "BEEF-vdW": -0.83, "r²SCAN+rVV10": -0.63, "range": "0.20 eV, 27% of their mean size", "signs": "agree"}, "in_rev-vdW-DF2": {"move_off_the_site_Å": 2.33, "height_over_the_clean_face's_outermost_atoms_Å": 0.25, "nearest_neighbours_Å": {"Si": [1.77, 1.77], "Zr": [2.26]}, "bader_charge_e": -2.03, "largest_move_of_a_film_atom_Å": 0.2, "it_and_its_neighbours_Å": "C 0.00 0.00 0.25; Si -0.58 1.66 0.09; Si 0.15 -1.75 0.10; Zr 1.58 0.34 -1.34"}}, {"site_under_the_outermost_atoms_Å": 4.3, "the_guest_lies": "beside or over the vacancy, rather than in it", "formation_energy_eV": {"rev-vdW-DF2": 5.97, "RPBE": 6.21, "BEEF-vdW": 6.09, "r²SCAN+rVV10": 6.4, "range": "0.43 eV, 7% of their mean size", "signs": "agree"}, "energy_over_that_at_4.6_Å_eV": {"rev-vdW-DF2": -0.42, "RPBE": -0.43, "BEEF-vdW": -0.43, "r²SCAN+rVV10": -0.46, "range": "0.04 eV, 9% of their mean size", "signs": "agree"}, "in_rev-vdW-DF2": {"move_off_the_site_Å": 1.77, "height_over_the_clean_face's_outermost_atoms_Å": -2.9, "nearest_neighbours_Å": {"Si": [1.85, 1.88, 1.88], "Zr": [2.2]}, "bader_charge_e": -2.3, "largest_move_of_a_film_atom_Å": 0.34, "it_and_its_neighbours_Å": "C 0.00 0.00 -2.90; Si -1.58 -0.35 -3.79; Si 1.22 -1.38 -2.55; Si 0.52 1.77 -2.56; Zr -0.57 -0.12 -0.78"}}, {"site_under_the_outermost_atoms_Å": 4.6, "the_guest_lies": "beside or over the vacancy, rather than in it", "formation_energy_eV": {"rev-vdW-DF2": 6.39, "RPBE": 6.65, "BEEF-vdW": 6.53, "r²SCAN+rVV10": 6.86, "range": "0.47 eV, 7% of their mean size", "signs": "agree"}, "in_rev-vdW-DF2": {"move_off_the_site_Å": 1.85, "height_over_the_clean_face's_outermost_atoms_Å": -2.92, "nearest_neighbours_Å": {"Si": [1.85, 1.85, 1.93], "Zr": [2.24]}, "bader_charge_e": -2.28, "largest_move_of_a_film_atom_Å": 0.33, "it_and_its_neighbours_Å": "C 0.00 0.00 -2.92; Si -0.21 -1.80 -3.30; Si -0.97 1.54 -3.29; Si 1.64 0.37 -1.98; Zr -1.05 -0.23 -0.96"}}], "doubts": ["Some of these results are doubtful; see the notes after them."], "notes_on_the_results": {"doubts": ["The state at 1.1 Å isn't the lowest that was found. A structure with one of the film's atoms moved by over 1.5 Å lies 0.52 eV lower, in rev-vdW-DF2 on the structures' mesh, and such structures weren't sought for themselves."]}, "run_times": ["rev-vdW-DF2 single points on a crystal at several volumes in VASP, 2 runs (2 to 6 atoms): 289 to 877 s each on 16 vCPUs (AMD EPYC, Intel Xeon).", "RPBE single points on a crystal at several volumes in VASP, 2 runs (2 to 6 atoms): 52 to 248 s each on 16 vCPUs (Intel Xeon).", "BEEF-vdW single points on a crystal at several volumes in VASP, 2 runs (2 to 6 atoms): 356 to 932 s each on 16 vCPUs (Intel Xeon).", "r²SCAN+rVV10 single points on a crystal at several volumes in VASP, 2 runs (2 to 6 atoms): 272 to 2,069 s each on 16 vCPUs (AMD EPYC).", "a search with the learned potential PET-MAD, 4 runs (48 atoms): 36 to 67 s each on 16 vCPUs (AMD EPYC).", "rev-vdW-DF2 relaxation of a slab in VASP, with the learned potential PET-MAD choosing the steps, 7 runs (48 atoms): 374 to 1,457 s each on 16 vCPUs (AMD EPYC, Intel Xeon).", "rev-vdW-DF2 single point on a slab in VASP, with Bader's charges by critic2, 4 runs (48 atoms): 390 to 477 s each on 16 vCPUs (AMD EPYC, Intel Xeon).", "RPBE, BEEF-vdW and r²SCAN+rVV10 single points on a slab in VASP, 4 runs (48 atoms): 1,363 to 2,115 s each on 16 vCPUs (AMD EPYC, Intel Xeon).", "rev-vdW-DF2 test for spin in VASP, 4 runs (48 atoms): 939 to 5,327 s each on 16 vCPUs (AMD EPYC).", "rev-vdW-DF2 relaxation of a molecule, and its single points in four functionals, in VASP, 2 runs (2 to 5 atoms): 132 to 153 s each on 16 vCPUs (AMD EPYC)."]}